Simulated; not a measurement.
{"formula": "Cu2GeO4", "space_group": "I4_1/amd", "property": "magnetic ordering temperature, exchange couplings and magnons", "method": {"name": "r²SCAN fit to collinear orders' energies, with a classical Monte Carlo", "program": "The DFT code and UppASD 6.0.2", "known_error": "On insulators in our tests, it came within a quarter of the measured ordering temperature for 8 of 17, and was mostly too high."}, "notes": ["The couplings are from the energies of collinear orders, with the relaxed crystal held. 18 runs were made, in cells of up to 28 atoms. The k-meshes have 32 to 75 points.", "The Curie–Weiss temperature is much rougher than an ordering temperature, and can have the wrong sign where couplings compete.", "With the same couplings, quantum spins S would have mean-field and Curie–Weiss temperatures (S + 1)/S times as large as these classical ones.", "The remaining notes are on the crystal's structure and ground state.", "r²SCAN can choose the wrong magnetic order, or give one to a crystal that really has none."], "caution": "Some of these results are doubtful; see the notes after them.", "values": {"neel_temperature_K": null}, "structure": {"origin_choice": 2, "cell": {"a": 5.556, "c": 9.809}, "sites": [["Cu", "8c", 0, 0, 0], ["Ge", "4b", 0, 0.25, 0.375], ["O", "16h", 0, 0.0094, 0.73]], "relaxed_in": "r²SCAN", "starting_structure": "a calculated one from the Materials Project"}, "measured": ["The measured magnetic order is antiferromagnetic, with spins up-up-down-down along each chain, at 2 K, by neutron diffraction, on a powder (Zou et al., arXiv:1610.07113, 2016).", "A real order can be non-collinear, or repeat over a longer distance than any of the few arrangements that are calculated."], "ground_state": {"method": "r²SCAN", "program": "dft", "energy_above_hull_meV_per_atom": 42, "magnetic_order": "antiferromagnetic"}, "notes_on_the_results": {"notes": ["This fit gave KCuF₃ five times its measured temperature, so with spins on Cu none of the figures below is given as a value.", "They are fitted to E = −Σ J e·e over pairs of unit vectors, so a positive J favours parallel spins. There are 10 couplings, out to 6.4 Å, which take in those of longer bonds. Of the couplings, 2 are too small to tell from none, and taken as none. The fit misses the energies by 0.06 meV per spin, where those energies span 24 meV per spin. The spins are Cu 1.0 μB, by the orders' net moments.", "The chief couplings in meV, each with the first atom's number of such neighbours and how their spins lie: Cu–Cu −0.31 (2 at 2.78 Å, half opposed), −0.13 (4 at 3.14 Å, 75% opposed), +0.29 (8 at 5.03 Å, 25% opposed), −6.58 (2 at 5.56 Å, opposed), −3.85 (2 at 5.56 Å, opposed), −0.32 (4 at 6.21 Å, half opposed), +0.31 (4 at 6.28 Å, half opposed), −0.39 (4 at 6.38 Å, 75% opposed).", "All of one atom's couplings add up to: Cu +23.0 meV. In such a sum each counts as positive where it favours this order. In the model, parallel spins lie 22 meV per spin above this order, with the structure held.", "This order isn't quite stable in the model, but cooling it in UppASD finds nothing that is lower by a thousandth of its energy.", "In a classical Monte Carlo (UppASD) it orders at 49 K, against 89 K in mean field. Its layers or chains are hardly coupled, or their couplings cancel, and a lone layer or chain of such spins never quite orders. So the Monte Carlo's figure is only an estimate: the temperature at which the order spreads across the finite sample that was simulated, or across one of its layers. Whether and where the real crystal orders would depend on its anisotropy and on quantum fluctuations, which are left out. The Curie–Weiss temperature is −82 K.", "Magnons, by UppASD's linear spin-wave theory without anisotropy: their band is 48 meV wide, and long waves travel at 26 km/s in the fastest direction. The long waves' speed in the slowest direction couldn't be settled.", "The remaining notes are on the crystal's structure and ground state.", "Without a U, the gap in r²SCAN of a compound with moments on an open d shell can be several times too narrow."]}, "run_times": {"this_property": ["r²SCAN single point, 9 runs (spin-polarised): from 11 s (14 atoms, 75 k-points) to 45 s (28 atoms, 36 k-points) on 4 vCPUs (AMD EPYC), summing to 3.9 min.", "r²SCAN single point, 9 runs (28 atoms, 32 k-points, spin-polarised): 12 to 43 s each on 16 vCPUs, summing to 4.3 min.", "UppASD, classical Heisenberg Monte Carlo temperature scan with the model's ground state and spin waves (8 spins and 120 couplings per cell, supercells of some thousands of spins): 54 s on 16 vCPUs (AMD EPYC).", "Together these used 98 vCPU-minutes."]}}